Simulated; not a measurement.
{"formula": "Ba6Sc2Ga4O15", "space_group": "P2/c", "property": "spin–orbit splittings at the band edges", "method": {"name": "r²SCAN with spin–orbit coupling", "program": "dft", "known_error": "In our tests on 11 semiconductors with no atom heavier than tellurium, r²SCAN's split-off energies were typically 5% under the measured ones (in Carrier and Wei, arXiv:cond-mat/0403409), while its gaps are usually too narrow, and its spin splittings have had only one test against measurement (Sakano et al., arXiv:1205.3005)."}, "notes": ["The bands, and so the gap, were made self-consistent with spin–orbit coupling, with no atom moved.", "The crystal has an inversion, which with time reversal keeps every level twofold, so no band's spins are split.", "The remaining notes are on the crystal's structure and ground state.", "The gap in r²SCAN is typically 20 to 30% too narrow, by our tests."], "values": {"r²SCAN_gap_without_the_coupling_eV": 4.14, "r²SCAN_gap_with_the_coupling_eV": 4.13, "valence_top_at": "Γ", "conduction_bottom_at": "Γ", "valence_spin_splitting_meV": 0, "valence_spin_splitting_coefficient_α_eV_Å": 0, "conduction_spin_splitting_meV": 0, "conduction_spin_splitting_coefficient_α_eV_Å": 0}, "structure": {"cell": {"a": 7.843, "b": 5.844, "c": 18.192, "beta": 91.69}, "sites": [["Ba", "2e", 0, 0.2277, 0.25], ["Ba", "2f", 0.5, 0.1877, 0.25], ["Ba", "4g", 0.0237, 0.2483, 0.5883], ["Ba", "4g", 0.4985, 0.2531, 0.9221], ["Sc", "4g", 0.2499, 0.2489, 0.4114], ["Ga", "4g", 0.2311, 0.2635, 0.7699], ["Ga", "4g", 0.2465, 0.2471, 0.0563], ["O", "2e", 0, 0.703, 0.25], ["O", "4g", 0.045, 0.264, 0.106], ["O", "4g", 0.2332, 0.013, 0.4968], ["O", "4g", 0.235, 0.4955, 0.9903], ["O", "4g", 0.2454, 0.0241, 0.8374], ["O", "4g", 0.2747, 0.4699, 0.3199], ["O", "4g", 0.3178, 0.1661, 0.6851], ["O", "4g", 0.4736, 0.2515, 0.088]], "relaxed_in": "r²SCAN", "starting_structure": "a guess, made by putting other elements into another crystal's structure, and relaxing or resizing it with learned potentials"}, "ground_state": {"method": "r²SCAN", "program": "dft", "energy_above_hull_meV_per_atom": 3, "magnetic_order": "none"}, "notes_on_the_results": {"notes": ["Without the coupling, neither edge is a threefold level that lies clear of the other bands, so no split-off energy is given."]}, "run_times": {"this_property": ["r²SCAN+SOC single point with band energies (54 atoms, 12 k-points, with a search for the band edges over many further k-points): 2.4 min on 16 vCPUs (Intel Xeon)."]}}